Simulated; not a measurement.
{"reaction": "[TeOF₄(OH)]⁻ + 2 H⁺ + 2 e⁻ ⇌ [TeF₄(OH)]⁻ + H₂O", "what": "Reduction of Te(VI) with 4 × fluoride, at a net charge of −1, to Te(IV), with a proton for each electron", "ligand": {"name": "fluoride", "as_a_neutral_molecule": "HF", "SMILES_without_its_movable_protons,_and_with_its_donors_numbered": "[F-:1]"}, "about": "An equilibrium in water at 25 °C and infinite dilution, of the sort that decides what wet etches, cleans and polishes dissolve and keep in solution. A complex here has one central atom, and is given in its lowest form found, with whatever number of bound waters that has. Ions and ligands are crossed to fill series, so many of these species would really precipitate, polymerise or react further, or form too slowly to be seen, and none of that is considered.", "series": ["Reduction of M(VI) with 4 × fluoride, at a net charge of −1, to M(IV), with a proton for each electron", "Reduction of Te(VI) with 4 × L, at a net charge of −1, to Te(IV), with a proton for each electron", "Reduction of Te(VI) with n × fluoride, at a net charge of −1, to Te(IV), with a proton for each electron", "Reduction of Te(VI) with 4 × fluoride, at a net charge of q, to Te(IV), with a proton for each electron"], "method": {"solvent": "There are two models of the water, both inside a continuum. The fuller one gives each solute 12 explicit outer waters, beyond any that are bound to its centre. The other has no outer waters. The continuum has no hydrogen bonds, and hydrates small or highly charged ions too weakly, so without outer waters a reaction that neutralises charge is often too favourable by many powers of ten.", "structures": "The learned potential OrbMol-v2, with a cheap continuum and corrections from DFT, searched the number of bound waters, the donors, the protons' places, the shape and the conformation. The lowest forms were then relaxed in B3LYP-D4 by PySCF, in C-PCM water with SMD's radii, with def2-SVP on H to F, def2-TZVP on heavier atoms (less the main groups' f functions), and diffuse functions on N, chalcogens and halogens. They were ranked by their free energy in ωB97M-V, the main method, less 8 kJ/mol for each bound water, which is our estimate of its gain from outer waters. The lowest was given outer waters, as were any close second and any likely form with one or two more bound waters, which may last only among outer ones. The lowest of those was then taken, by that method and the potential's vibrations, or by DFT's own where those were in doubt. It's used in every method. The model with no outer waters uses the form from which that cluster was begun, which needn't be its own lowest. Except under its clusters, a species is described below as it is with no outer waters.", "outer_waters": "The learned potential searched about 250 arrangements of the outer waters on that form, and B3LYP-D4 relaxed the whole of the likeliest cluster in which the solute keeps its protons and ligands. Its vibrations are from one-sided differences of DFT's forces, less the potential's estimate of their anharmonic error. A solute X has the chemical potential of X(H₂O)₁₂, less that of (H₂O)₁₂ at a twelfth of the liquid's concentration. One minimum so stands for the liquid's many arrangements. Bound waters may come off as it relaxes, which leaves more than 12 outer ones, and those further ones are subtracted at water's own chemical potential. The solute's conformation isn't searched again among the waters, so it may keep an inner hydrogen bond that they would really open. A free ligand, or an ion with only water's ligands, usually has the mean of two or three independent searches. Any CCSD(T) value with outer waters is ωB97M-V's, plus what CCSD(T) changes in the reaction without them, in which each proton is for this counted as H₃O⁺ less H₂O. There is none if a species has another form among the waters.", "free_energies": "All methods share the terms for nuclear motion: a rigid rotor with B3LYP-D4's unscaled harmonic vibrations, from differences of its forces, with Grimme's free-rotor entropy for modes under about 100 cm⁻¹. Small imaginary wavenumbers, which waters' nearly free turns often give, count as real. The terms include the spin's multiplicity and the symmetry number, which for a complex and its clusters is that of its donors on the nearest ideal polyhedron, halved if it's chiral and its ligand isn't. A linear complex has the whole molecule's, if that is larger. Other forms, conformers and orbital degeneracy aren't counted. Solutes are at 1 mol/L, and water is the pure liquid.", "energies": "Final energies are single points by PySCF, in the def2-TZVPD basis with density fitting, in SMD's continuum of water at 25 °C, with SMD18's radii for Br and I and at least 2 Å for each metal. Elements past Kr have def2's scalar-relativistic core potentials, and there is no other relativity, no spin–orbit coupling and no counterpoise correction. The second continuum is C-PCM, with 1.2 times the van der Waals radii (1.32 Å for H, and at least 2.4 Å for metals) and no surface tensions. The values in a vacuum are on the same structures. There most ions with two or more negative charges don't bind their last electrons, which only the basis holds in. CCSD(T) is a composite estimate of its basis limit in a vacuum, with ωB97M-V's solvation energy added: Hartree–Fock in quadruple zeta, MP2's correlation extrapolated from triple and quadruple zeta (both by PySCF), and Psi4's DLPNO-CCSD(T) less its local MP2 in triple zeta, with its normal cut-offs, but for a tight one on pairs and looser ones on triples. The bases are jun-cc-pV(n+d)Z for H, B to F and Al to Cl, cc-pwCVnZ for the d block, and aug-cc-pwCVnZ less its highest diffuse shell for the heavier p block, with core potentials from Cu on. The d block's outer cores and the heavier p block's d shells are correlated, and other cores are frozen. On 14 small reactions of ours, the local approximation was 0.014 eV (0.6% of their mean size) from canonical CCSD(T) on average, and at most 0.04 eV (3%), and bound every complex a little too weakly.", "water": "With outer waters, a water molecule's chemical potential is the step from (H₂O)₁₂ to (H₂O)₁₃, by the means of about 16 searches of each. Without them, it's that of one molecule in the continuum, at 55.34 mol/L.", "electrons": "The electron is at the standard hydrogen electrode, with H₂ gas at 1 bar calculated in the same method.", "properties": "Charges, spins and Wiberg's bond orders are of ωB97M-V's orbitals in SMD, in intrinsic atomic orbitals that are built on the free atoms' Hartree–Fock orbitals. The frontier levels are that calculation's too, where the lowest empty one is often a diffuse state, and the dipole is about the centre of mass.", "tests": "Of 464 species that were searched again with twice the starts, 13 came out over 14 kJ/mol lower with outer waters, which is 2.5 powers of ten in a constant, and 13 as much higher. The largest fall was 25 kJ/mol. Of 925 searches of outer waters on ions that had several, 1 ended over 25 kJ/mol above their middle one, or the lower of two. Such a stray is left out, but wouldn't be noticed in a complex with a ligand, which nearly always has only one. In 189 reactions with no outer waters, ωB97M-V/def2-QZVPPD was 2.9 kJ/mol from the main method on average (4.2% of their free energies' mean size). In 189 reactions with no outer waters, ωB97M-V by Psi4 was 0.9 kJ/mol from the main method on average (1.3% of their free energies' mean size).", "runs": "The runs below include those on rival forms, whose warnings needn't apply to the forms that are used."}, "results": [{"model": "with 12 outer waters", "equation": "[TeOF₄(OH)]⁻ + 2 H⁺ + 2 e⁻ ⇌ [TeF₄(OH)]⁻ + H₂O", "known_error": "Against 76 potentials that were measured, or follow from measured constants, ωB97M-V's values with 12 outer waters were 0.20 V off on average (34% of their mean size), with a mean error of +0.12. The other methods' average misses were: PBE0-D3(BJ) 0.19, r²SCAN-D4 0.31, CCSD(T) 0.08 (on 12). Between like-charged cases that differ only in the ion or the ligand, the 104 changes were off by 35% of their measured mean size, and 96% of the 83 of 0.2 V or more had the right sign. Within one oxidation state, the 46 changes were off by 14% of their measured mean size, and 100% of the 35 of 0.2 V or more had the right sign. The check of ωB97M-V, whose marks were 0.3 V, 50% and 85%, was passed. For the 6 with this case's charges, the mean error was +0.17, with a standard deviation of 0.39. Too few have this ion or this ligand to give an error for those.", "scatter": "Independent searches of one solute's outer waters scatter by about 6 kJ/mol, which here is a standard deviation of about 0.04 in the value.", "standard potential against the hydrogen electrode, in V": {"ωB97M-V": 1.26, "PBE0-D3(BJ)": 1.26, "r²SCAN-D4": 1.15, "CCSD(T)": 1.16}, "agreement": "The 4 methods agree in sign, and span 0.11, or 9% of ωB97M-V's value. They share the structures and the model of the water, whose errors aren't in that spread."}, {"model": "with no outer waters", "equation": "[TeOF₄(OH)]⁻ + 2 H⁺ + 2 e⁻ ⇌ [TeF₄(OH)]⁻ + H₂O", "known_error": "Against 76 potentials that were measured, or follow from measured constants, ωB97M-V's values with no outer waters were 0.47 V off on average (83% of their mean size), with a mean error of +0.43. The other methods' average misses were: PBE0-D3(BJ) 0.36, r²SCAN-D4 0.27, LC-ωPBE-D3(BJ) 0.44, CCSD(T) 0.29 (on 12). Between like-charged cases that differ only in the ion or the ligand, the 104 changes were off by 29% of their measured mean size, and 99% of the 83 of 0.2 V or more had the right sign. Within one oxidation state, the 46 changes were off by 18% of their measured mean size, and 100% of the 35 of 0.2 V or more had the right sign. The check of ωB97M-V, whose marks were 0.3 V, 50% and 85%, was missed. For the 6 with this case's charges, the mean error was +0.29, with a standard deviation of 0.45. Too few have this ion or this ligand to give an error for those.", "standard potential against the hydrogen electrode, in V": {"ωB97M-V": 1.28, "PBE0-D3(BJ)": 1.28, "r²SCAN-D4": 1.13, "LC-ωPBE-D3(BJ)": 1.24, "CCSD(T)": 1.17}, "agreement": "The 5 methods agree in sign, and span 0.15, or 12% of ωB97M-V's value. They share the structures and the model of the water, whose errors aren't in that spread.", "in_another_continuum": {"ωB97M-V in C-PCM": 1.26}}], "change_per_unit_of_pH_V": -0.059, "free_energy's_parts_kJ_per_mol, with H₂ as the reductant": {"ωB97M-V energy in a vacuum": -229.2, "ωB97M-V SMD solvation": -38.3, "B3LYP-D4 nuclear motion, with spin and symmetry": 21.2, "total with no outer waters": -246.3, "ωB97M-V change to the model with outer waters": 2.7, "total with 12 outer waters": -243.6}, "species": [{"species": "[TeOF₄(OH)]⁻", "spin": "singlet", "coordination_number": 6, "shape": "octahedral", "opposite_each_other": ["F and F", "F and O", "F and OH"], "bonds_to_the_centre": [{"donor": "F", "B3LYP-D4_lengths_Å": [1.943, 1.949, 1.949, 1.953], "ωB97M-V_bond_orders": [0.48, 0.47, 0.47, 0.47]}, {"donor": "O", "B3LYP-D4_lengths_Å": [1.828], "ωB97M-V_bond_orders": [1.03]}, {"donor": "OH", "B3LYP-D4_lengths_Å": [1.952], "ωB97M-V_bond_orders": [0.64]}], "ωB97M-V_charges_e": {"Te": 2.95, "F, on average": -0.61, "O": -1.07, "OH": -0.44}, "most_positive_proton": {"on": "O", "ωB97M-V_charge_e": 0.425, "B3LYP-D4_bond_length_Å": 0.977}, "ωB97M-V_levels_eV": {"highest filled": -11.16, "lowest empty": -0.857}, "ωB97M-V_dipole_D": 3.28, "ωB97M-V_SMD_solvation_energy_kJ_per_mol": -236.6, "CCSD_T1_diagnostic": 0.0158, "B3LYP-D4_zero_point_energy_kJ_per_mol": 64.1, "symmetry_number": 1, "searched": {"relaxations by the learned potential": 352, "constitutions ranked by DFT": 5, "forms that DFT began to relax": 7}, "B3LYP-D4_harmonic_wavenumbers_cm⁻¹": "165 176 192 250 262 265 270 277 308 313 508 510 546 555 596 772 1055 3700", "B3LYP-D4_atoms_Å": "Te 0.000 0.000 0.000; F -1.481 1.257 0.059; F -1.164 -1.063 1.145; F 0.502 0.965 1.622; F 0.877 1.442 -0.975; O 1.434 -1.132 0.043; O -0.926 -0.602 -1.609; H -0.422 -1.346 -1.993", "its_clusters_with_outer_waters": [{"hydrogen_bonds_given_to_the_outer_waters": 1, "hydrogen_bonds_taken_from_them": 4, "ωB97M-V_charge_on_them_e": -0.1, "B3LYP-D4_bonds_to_the_centre_Å": {"F": [1.936, 1.943, 1.945, 1.95], "O": [1.847], "OH": [1.916]}, "ωB97M-V_chemical_potential_less_that_with_no_outer_waters_kJ_per_mol": 8.0}], "the_first_cluster's_B3LYP-D4_atoms_Å": "Te 0.000 0.000 0.000; F -1.614 0.596 -0.909; F -0.867 -1.739 -0.019; F -1.108 0.375 1.559; F 0.426 1.889 0.026; O 1.422 -0.532 1.052; O 0.691 -0.203 -1.776; H 1.532 -0.823 -1.831; O 2.289 4.294 -1.601; H 2.512 3.981 -0.695; H 1.947 3.501 -2.080; O 1.564 2.121 -3.166; H 1.236 1.347 -2.666; H 2.502 1.906 -3.388; O 2.464 -2.971 0.397; H 2.104 -2.094 0.685; H 3.330 -3.042 0.827; O 0.694 -1.964 3.391; H 0.621 -2.856 2.991; H 0.920 -1.393 2.627; O 4.265 1.739 -3.655; H 4.521 1.154 -2.907; H 4.534 2.645 -3.375; O 3.044 3.482 0.960; H 3.339 2.537 0.920; H 3.829 3.984 1.227; O 3.732 0.842 0.819; H 2.876 0.346 0.909; H 4.263 0.582 1.588; O 0.626 -4.401 1.916; H 1.318 -4.018 1.328; H 1.046 -5.166 2.336; O 2.710 -1.714 -2.057; H 2.694 -2.300 -1.264; H 3.509 -1.143 -1.925; O 4.774 0.002 -1.550; H 4.475 0.324 -0.662; H 5.660 -0.368 -1.415; O 4.765 4.337 -2.753; H 3.865 4.414 -2.340; H 4.774 4.994 -3.465; O 0.969 3.570 2.815; H 1.726 3.569 2.184; H 1.257 4.140 3.543"}, {"species": "[TeF₄(OH)]⁻", "spin": "singlet", "coordination_number": 5, "shape": "distorted square pyramidal", "opposite_each_other": ["F and F", "F and F"], "bonds_to_the_centre": [{"donor": "F", "B3LYP-D4_lengths_Å": [2.04, 2.063, 2.063, 2.066], "ωB97M-V_bond_orders": [0.45, 0.43, 0.43, 0.43]}, {"donor": "OH", "B3LYP-D4_lengths_Å": [1.96], "ωB97M-V_bond_orders": [0.73]}], "ωB97M-V_charges_e": {"Te": 2.25, "F, on average": -0.7, "OH": -0.47}, "most_positive_proton": {"on": "O", "ωB97M-V_charge_e": 0.407, "B3LYP-D4_bond_length_Å": 0.975}, "ωB97M-V_levels_eV": {"highest filled": -10.406, "lowest empty": 0.694}, "ωB97M-V_dipole_D": 3.05, "ωB97M-V_SMD_solvation_energy_kJ_per_mol": -244.1, "CCSD_T1_diagnostic": 0.0162, "B3LYP-D4_zero_point_energy_kJ_per_mol": 51.6, "symmetry_number": 4, "searched": {"relaxations by the learned potential": 176, "constitutions ranked by DFT": 5, "forms that DFT began to relax": 9}, "B3LYP-D4_harmonic_wavenumbers_cm⁻¹": "120 128 158 172 212 265 280 288 385 398 417 457 599 1016 3725", "B3LYP-D4_atoms_Å": "Te 0.000 0.000 0.000; F 0.689 1.385 -1.365; F -1.677 1.169 0.298; F 1.876 -0.794 0.099; F -0.552 -1.156 1.617; O 0.776 1.198 1.344; H 0.088 1.828 1.629", "its_clusters_with_outer_waters": [{"hydrogen_bonds_given_to_the_outer_waters": 1, "hydrogen_bonds_taken_from_them": 6, "ωB97M-V_charge_on_them_e": -0.17, "B3LYP-D4_bonds_to_the_centre_Å": {"F": [2.035, 2.084, 2.086, 2.104], "OH": [1.92]}, "ωB97M-V_chemical_potential_less_that_with_no_outer_waters_kJ_per_mol": 1.7}], "the_first_cluster's_B3LYP-D4_atoms_Å": "Te 0.000 0.000 0.000; F 1.548 1.317 -0.541; F -1.145 1.625 0.434; F 1.251 -1.666 -0.052; F -1.460 -1.170 0.922; O 0.717 0.147 1.775; H 0.669 1.082 2.187; O 3.443 1.737 3.369; H 2.494 1.979 3.368; H 3.607 1.396 2.457; O 0.107 -1.114 5.261; H 0.956 -1.069 4.760; H 0.185 -0.430 5.944; O 5.684 2.810 0.104; H 6.579 2.635 0.432; H 5.171 1.990 0.302; O 1.544 3.857 0.747; H 1.601 3.042 0.213; H 2.460 4.008 1.085; O 3.942 0.822 0.783; H 3.970 -0.160 0.885; H 3.115 0.999 0.292; O -3.157 -2.633 -0.706; H -3.943 -2.857 -0.186; H -2.589 -2.130 -0.089; O 3.677 -1.899 1.216; H 3.393 -1.770 2.145; H 2.828 -1.919 0.726; O 4.054 4.193 1.906; H 3.928 3.483 2.568; H 4.696 3.801 1.269; O 2.355 -1.003 3.617; H 1.755 -0.714 2.890; H 2.864 -0.189 3.803; O 0.724 2.448 2.947; H 0.871 3.087 2.207; H -0.211 2.543 3.263; O -1.873 2.331 3.728; H -1.964 1.343 3.696; H -2.072 2.575 4.644; O -2.012 -0.400 3.600; H -1.245 -0.683 4.154; H -1.793 -0.684 2.692"}], "run_times": ["a search by a learned potential (OrbMol-v2, with a cheap continuum), with single points by B3LYP-D4 in C-PCM water in PySCF, 2 runs (3 to 11 atoms): 18 to 78 s each on 8 vCPUs (AMD EPYC).", "relaxation of the likeliest forms by B3LYP-D4 in C-PCM water, in PySCF, 3 runs (3 to 10 atoms): 17 to 241 s each on 4 vCPUs (AMD EPYC).", "a search by a learned potential (OrbMol-v2, with a cheap continuum), with single points and forces by B3LYP-D4 in C-PCM water in PySCF, 2 runs (10 to 11 atoms): 73 to 105 s each on 8 vCPUs (AMD EPYC, Intel Xeon).", "relaxation of the likeliest forms by B3LYP-D4 in C-PCM water, in PySCF (11 atoms): 36 s on 8 vCPUs (Intel Xeon).", "vibrations by B3LYP-D4 in C-PCM water, in PySCF, 4 runs (2 to 8 atoms): 5 to 140 s each on 4 vCPUs (AMD EPYC).", "def2-TZVPD single points in PySCF, in four functionals in SMD water, and in ωB97M-V also in C-PCM and a vacuum, 9 runs (2 to 8 atoms): 5 to 179 s each on 4 vCPUs (AMD EPYC, Intel Xeon).", "a search of outer waters by a learned potential (OrbMol-v2, with a cheap continuum), 3 runs (43 to 46 atoms): 843 to 938 s each on 32 vCPUs (AMD EPYC).", "relaxation with outer waters by B3LYP-D4 in C-PCM water, in PySCF, 3 runs (43 to 46 atoms): 1,007 to 1,393 s each on 16 vCPUs (AMD EPYC).", "vibrations with outer waters by B3LYP-D4 in C-PCM water, in PySCF, 2 runs (43 to 44 atoms): 1,318 to 1,986 s each on 32 vCPUs (AMD EPYC).", "def2-TZVPD single points in PySCF, in three functionals in SMD water, 3 runs (43 to 46 atoms): 635 to 791 s each on 16 vCPUs (AMD EPYC).", "a search for forms with more bound waters by a learned potential (OrbMol-v2, with a cheap continuum), with single points by B3LYP-D4 in C-PCM water in PySCF (10 atoms): 26 s on 8 vCPUs (AMD EPYC).", "relaxation by B3LYP-D4 in C-PCM water, in PySCF (2 atoms): 17 s on 4 vCPUs (AMD EPYC)."]}